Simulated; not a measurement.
{"formula": "Ca2InN", "space_group": "R-3m", "property": "optical response and colour of a metal", "method": {"name": "r²SCAN", "program": "dft", "known_error": "In our tests on 21 metals, its reflectance near 633 nm missed the measured one by 4 percentage points in the median, but by 19 to 28 in copper, TiN and AuAl₂, and in an earlier test by 38 in VN."}, "notes": ["The spectrum is that of independent particles, without local fields or spin–orbit coupling. The free electrons' damping isn't calculated, but taken as 0.1 eV. The transitions between bands are smeared by 0.1 eV, and their lifetimes, which would smooth peaks and dips, are left out.", "The lowest plasmon is taken as the first energy at which ε₁ rises through zero with an ε₂ under 2, or under 5 if that zero is sharp. The strongest peak of energy loss can lie far higher. Over 8 eV ε₁ often grazes zero, so the plasmon can be many eV wide, and another zero could have counted. Its energy hasn't been tested against measurement."], "structure": {"cell": {"a": 3.523, "c": 25.57}, "sites": [["Ca", "6c", 0, 0, 0.2158], ["In", "3a", 0, 0, 0], ["N", "3b", 0, 0, 0.5]], "relaxed_in": "r²SCAN", "starting_structure": "a calculated one from the Alexandria database"}, "values": {"unscreened_plasma_energy_of_free_electrons_eV": 3.59, "least_unscreened_plasma_energy_over_polarisations_eV": 0.75, "polarisation_of_plasmon_and_onset": "across c", "lowest_plasmon_eV": 11.11, "interband_onset_eV": null, "reflectance_percent": {"450 nm": 44, "550 nm": 55, "633 nm": 61, "650 nm": 61}, "permittivity_at_633_nm": {"ε1": -3.8, "ε2": 3.9}, "dip_in_reflectance": {"wavelength_nm": 400, "reflectance_percent": 30}, "interband_ε2": {"0.5 eV": 48, "0.75 eV": 14, "1 eV": 11, "1.25 eV": 10, "1.5 eV": 8.7, "2 eV": 3.5, "3 eV": 2.9, "5 eV": 3.5}, "plasmonic_quality_−ε1/ε2_at_633_nm": 0.97, "colour_CIELAB": {"L*": 79, "a*": 4, "b*": 11, "C*": 12}, "sunlight_absorbed_by_an_opaque_piece_percent": 43, "daylight_through_a_10_nm_film_percent": 52, "width_of_hyperbolic_range_eV": 1.99, "absorption_of_a_small_sphere_in_water_um2_per_um3": {"400 to 700 nm": 37, "700 to 1350 nm": 4.1}, "mean_interband_ε2_from_800_to_2500_nm": 14}, "ground_state": {"method": "r²SCAN", "program": "dft", "energy_above_hull_meV_per_atom": 58, "magnetic_order": "none"}, "notes_on_the_results": {"notes": ["A reflectance is a flat surface's at normal incidence, and the colour is that of its mirror reflection in daylight. They and ε are means over polarisations. The film is free-standing, and the sunlight is AM1.5G. The sphere is far smaller than the wavelength, and a value for a range is a mean over photon energy. The dip is the lowest clear local minimum from 390 to 750 nm, and its place is only rough.", "The crystal is so anisotropic that the film is calculated from the whole tensor of ε, and not from its mean. The film's value is the daylight that passes through flat grains which are much wider than the wavelength, averaged over all their orientations, for unpolarised light that falls face on. A single crystal 10 nm thick would pass 42 to 61%, depending on its orientation. A film whose grains are far smaller than its thickness would pass 52%, by Bruggeman's effective medium. We haven't tested either model of the grains against a measured film, and grains of a size between them can give a value outside both.", "The free electrons' plasma energy is 3.59 eV (4.4 across c and 0.7 along c). The plasmon is given for light polarised across c, where the crystal conducts best. That polarisation's ε₁ first rises through zero at 3.20 eV, but with an ε₂ of 3.9 that is too damped to count as a plasmon. With such a loss a zero counts only if its width is under a fifth of its energy, and this one's width is more than that energy. The lowest zero that is sharp, or has little loss, is the plasmon at 11.11 eV. By axis, the lowest plasmons are: none under 8 eV (a zero at 3.20 eV is too damped) across c and 7.25 eV (a zero at 0.19 eV is too damped) along c.", "Up to 8 eV, the mean ε₂ of the transitions between bands has local peaks of 4.3 at 2.6 eV and 9.4 at 3.6 eV. For light polarised across c, the ε₂ of the transitions between bands is already over 1 at 0.3 eV, the lowest energy that is looked at, so no onset is given. A clear window, in which it stays under 1 just above the plasmon, is looked for only where the plasmon lies under 5 eV.", "At 633 nm, by axis, ε is −9.9 + 4.7i across c and 8.5 + 2.4i along c. Depending on the polarisation, it reflects 78% across c and 25% along c, a contrast of 53 points.", "Between 0.5 and 5 eV, a small sphere of it in water absorbs with its most prominent peak at 2.91 eV, where its cross-section for each volume is 73 μm² per μm³ and ε is −2.7 + 2.7i for the polarisation that absorbs most. The sphere's plasmon needs ε₁ near −3.5 and a small ε₂.", "From 0.41 eV to 2.40 eV the crystal is hyperbolic: ε₁ is negative for one polarisation and positive for another, and in both larger in size than ε₂. The loss matters least at 0.64 eV, where ε is −86 + 32i across c and 7.4 + 1.4i along c. Its lower end is set by the negative ε₁, and just beyond it ε is −195 + 196i across c. Its upper end is set by the negative ε₁, and just beyond it ε is −3.8 + 3.9i across c.", "The remaining notes are on the crystal's structure and ground state.", "The crystal lies 58 meV per atom above another structure of this formula, a measured one (COD 1531106) in space group Cmcm."]}, "run_times": {"this_property": ["r²SCAN single point with independent-particle optics (4 atoms, 722 k-points, 361-point k-mesh for the optics, 57 bands, k·p interpolation between the k-points): 27 s on 4 vCPUs (Intel Xeon)."]}}